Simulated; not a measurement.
{"formula": "Tl2MgCl3F", "space_group": "Immm", "property": "band gap", "method": {"name": "HSE06, without phonons or spin–orbit coupling, but for the values that name the coupling", "program": "dft", "known_error": "In our tests on ten halides of Tl or Pb, HSE06 without spin–orbit coupling missed the measured gap by 0.3 eV on average, either way."}, "notes": ["HSE06's band edges were sought on its k-mesh, at points where the ground state's bands lie at or near their edges, and where its own levels pointed to a narrower gap. So a place that symmetry doesn't fix is usually taken from those bands, and is only rough.", "The change that spin–orbit coupling makes to the gap is from HSE06 made self-consistent with it.", "In our tests on five halides of Tl or Pb, HSE06's gap with the coupling was 0.4 to 1.0 eV narrower than the measured one.", "Coordinates of k are in the reciprocal axes of the conventional cell."], "values": {"band_gap_eV": 3.16, "gap_type": "indirect", "valence_top_at": "near k = (0, 0.5, 0)", "conduction_bottom_at": "zone-boundary point k = (0.5, 0, 0.5)", "least_direct_gap_eV": 3.4, "least_direct_gap_at": "zone-boundary point k = (0.5, 0, 0.5)", "band_gap_with_spin_orbit_eV": 2.91, "least_direct_gap_with_spin_orbit_eV": 3.16}, "structure": {"cell": {"a": 3.876, "b": 5.126, "c": 16.587}, "sites": [["Tl", "4i", 0, 0, 0.3484], ["Mg", "2a", 0, 0, 0], ["Cl", "2d", 0.5, 0, 0.5], ["Cl", "4i", 0, 0, 0.1532], ["F", "2b", 0, 0.5, 0.5]], "relaxed_in": "r²SCAN+rVV10", "starting_structure": "a calculated one from the Alexandria database"}, "ground_state": {"method": "r²SCAN+rVV10", "program": "dft", "energy_above_hull_meV_per_atom": 43, "band_gap_eV": 2.71, "band_gap_with_spin_orbit_eV": 2.45, "magnetic_order": "none"}, "run_times": {"this_property": ["HSE06 single point with band energies, 2 runs (7 atoms, bands at 2 k-points): 8 s (25 k-points) and 14 s (64 k-points) on 16 vCPUs (Intel Xeon).", "HSE06+SOC single point with band energies (7 atoms, 25 k-points, bands at 2 k-points): 29 s on 16 vCPUs (Intel Xeon).", "Together these used 14 vCPU-minutes."]}}